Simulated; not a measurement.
{"formula": "NaBa2IO6", "space_group": "Fm-3m", "property": "electronic permittivity and Born charges", "method": {"name": "HSE06 perturbation theory, with the ions held, on the structure from r²SCAN", "program": "dft", "known_error": "In our tests of HSE06 on 19 crystals without moments, the electronic permittivity was typically 2% from the measured one, and at worst 35% too low."}, "notes": ["The indices and the reflectance, at normal incidence, hold well below the gap and above the vibrations, and the polarisability is by Clausius and Mossotti's relation.", "Tensors have x along a and y in the plane of a and b, and a Born tensor is that of the atom at its site's listed position, with a row for each direction of the field.", "The structure's stability wasn't tested in HSE06.", "The values leave out spin–orbit coupling.", "The remaining notes are on the crystal's structure and ground state.", "The gap in r²SCAN is typically 20 to 30% too narrow, by our tests."], "values": {"electronic_permittivity": 3.28, "refractive_index": 1.81, "principal_refractive_indices": [1.811, 1.811, 1.811], "birefringence": 0.0, "reflectance_below_the_gap": 0.083, "electronic_polarisability_Å3_per_formula_unit": 15.0, "electronic_permittivity_tensor": [[3.28, 0, 0], [0, 3.28, 0], [0, 0, 3.28]], "born_charges_e": [{"site": "Na", "mean": 1.26}, {"site": "Ba", "mean": 2.71}, {"site": "I", "mean": 4.59}, {"site": "O", "mean": -1.88, "tensor": [[-2.26, 0, 0], [0, -1.69, 0], [0, 0, -1.69]]}]}, "structure": {"cell": {"a": 8.344}, "sites": [["Na", "4a", 0, 0, 0], ["Ba", "8c", 0.25, 0.25, 0.25], ["I", "4b", 0.5, 0.5, 0.5], ["O", "24e", 0.2744, 0, 0]], "relaxed_in": "r²SCAN", "starting_structure": "a calculated one from the Materials Project"}, "ground_state": {"method": "r²SCAN", "program": "dft", "energy_above_hull_meV_per_atom": 0, "magnetic_order": "none"}, "run_times": {"this_property": ["HSE06 single point (10 atoms, 16 k-points): 6 s on 16 vCPUs (AMD EPYC).", "HSE06 DFPT permittivity and Born charges with their ground state (10 atoms, 16 k-points, 32-point k-mesh for the field's response in a reduced basis, 384-point k-mesh for the sum of the electric susceptibility, 2×2×2 k-mesh for the exact exchange in that response): 4.4 min on 16 vCPUs (AMD EPYC).", "Together these used 72 vCPU-minutes."]}}